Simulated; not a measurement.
{"formula": "Zr2Ag2GeSiAs2", "space_group": "P-4m2", "property": "relaxed structure and formation energy", "method": {"name": "r²SCAN", "program": "dft", "known_error": "On compounds other than oxides and halides in our tests, it missed measured formation enthalpies by 0.06 eV per atom and volumes by 1.6% on average. Its competing phases and elements may have used any of our builds. Put on one zero, their energies agreed within 0.13 meV per atom in nine of ten, but about one magnetic run in fifty ended in another state."}, "notes": ["A learned potential took the relaxation's first steps, and DFT finished it. No distortion of lower symmetry was looked for, except any that an order of spins or orbitals brings, so the crystal may be unstable against one.", "The hull is built from a list of measured and predicted phases of these elements, in the same method. Most of those were relaxed by a learned potential and then loosely by DFT, which in a few left the potential's cell as it was.", "In our tests the cohesive energies of 22 transition metals missed by 0.4 eV per atom on average, and a compound carries its elements' errors in proportion.", "The states at the Fermi level are averaged over about 0.1 eV.", "A label such as Ag1 counts that element's sites, in the structure's order.", "Our list of phases has no other structure of this formula, so none was compared."], "values": {"formation_energy_eV_per_atom": -0.562, "energy_above_hull_meV_per_atom": 104, "cohesive_energy_eV_per_atom": 4.49, "band_gap_eV": 0.0, "states_at_fermi_level_per_eV_per_atom": 0.18, "unenhanced_sommerfeld_coefficient_mJ_per_K2_per_mol_of_atoms": 0.44, "density_g_per_cm3": 7.39, "volume_Å3_per_atom": 18.21, "magnetic_order": "none", "dimensions_of_bonding": 3, "is_polar": false, "nearest_neighbours_Å": {"Ag–Ag": 2.66, "Ge–Si": 2.66, "Zr–As": 2.81}, "neighbours": {"Zr": "4 As at 2.81 Å, 2 Ge at 2.86 Å, 2 Si at 2.86 Å, 4 Ag at 3.53 Å and 4 Zr at 3.76 Å", "Ag1": "4 Ag at 2.66 Å and 4 As at 2.81 Å", "Ag2": "4 Ag at 2.66 Å and 4 As at 2.81 Å", "Ge": "4 Si at 2.66 Å and 4 Zr at 2.86 Å", "Si": "4 Ge at 2.66 Å and 4 Zr at 2.86 Å", "As": "4 Zr at 2.81 Å and 4 Ag at 2.81 Å"}, "shortest_distances_of_other_pairs_Å": {"Ge–Ge": 3.76, "Si–Si": 3.76}, "lowest_mixture_of_other_formulas": [{"formula": "ZrAs", "space_group": "P6_3/mmc", "share_of_atoms": 0.5, "formation_energy_eV_per_atom": -1.332, "structure_is_from": "the Materials Project"}, {"formula": "Ag", "share_of_atoms": 0.25}, {"formula": "Ge", "share_of_atoms": 0.125}, {"formula": "Si", "share_of_atoms": 0.125}], "energy_above_that_mixture_meV_per_atom": 104}, "structure": {"cell": {"a": 3.764, "c": 10.287}, "sites": [["Zr", "2g", 0, 0.5, 0.2906], ["Ag", "1a", 0, 0, 0], ["Ag", "1b", 0.5, 0.5, 0], ["Ge", "1c", 0.5, 0.5, 0.5], ["Si", "1d", 0, 0, 0.5], ["As", "2g", 0, 0.5, 0.7966]], "relaxed_in": "r²SCAN", "before_relaxation": {"source": "a calculated one from the Open Quantum Materials Database", "space_group": "P-4m2", "cell": {"a": 3.808, "c": 10.183}, "sites": [["Zr", "2g", 0, 0.5, 0.2884], ["Ag", "1a", 0, 0, 0], ["Ag", "1b", 0.5, 0.5, 0], ["Ge", "1c", 0.5, 0.5, 0.5], ["Si", "1d", 0, 0, 0.5], ["As", "2g", 0, 0.5, 0.793]]}}, "notes_on_the_results": {"notes": ["Through its 4 As, Zr shares edges with 4 Zr and 4 Ag, and corners with 4 Zr (Zr–As–Zr 143°) and 8 Ag. Through its 4 As, each Ag shares edges with 4 Zr and 4 Ag, and corners with 8 Zr and 4 Ag (Ag–As–Ag 84°). That count leaves out Ge and Si.", "The formation energy is relative to ω-Zr (lower in r²SCAN than its usual form), fcc Ag, diamond Ge, diamond Si and black As (not its usual form).", "No lower state came from starting with parallel spins.", "Its electrons could fill whole bands, but these overlap the next by at least 0.76 eV."]}, "run_times": {"relaxation_and_ground_state": ["The learned potential PET-MAD, first guess at the structure, which DFT may not use (8 atoms): 16 s on 4 vCPUs (AMD EPYC).", "r²SCAN single point, 5 runs (8 atoms): from 7 s (72 k-points, spin-polarised) to 20 s (256 k-points, spin-polarised, light settings) on 4 vCPUs, summing to 58 s.", "r²SCAN relaxation (8 atoms, 256 k-points, 7 steps): 30 s on 4 vCPUs (AMD EPYC).", "r²SCAN single point with band energies, 3 runs (8 atoms, 324 k-points): from 12 s (bands at 11 k-points) to 20 s (bands at 38 k-points) on 4 vCPUs (AMD EPYC), summing to 46 s.", "r²SCAN single point with band energies (8 atoms, 324 k-points, bands at 461 k-points): 12 s on 16 vCPUs (AMD EPYC).", "Together these used 13 vCPU-minutes."]}}